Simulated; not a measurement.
{"material": "amorphous Si₃N₄ on GaSb", "family": "amorphous insulators on silicon, germanium and other cubic channels", "design": {"channel": "GaSb", "host": "Si", "guest": null, "share": 0.2, "nitrogen": 1}, "what": "one periodic stack of amorphous Si₃N₄ and GaSb(001), with two interfaces", "formula": "Ga48N124Sb40Si87", "method": "A stack is periodic, with two abrupt interfaces on GaSb(001), and has no native oxide, interlayer, hydrogen or fixed charge. Both of the channel's faces end in Ga. The insulator has just enough extra anions to take the electrons of the faces' cut bonds. The insulator was melted and quenched between the faces by the learned potential PET-MAD, with every mass set to 25 u, under restraints that keep the channel whole, its back bonds free of anions, the anions apart and the film unpolarised. Then r²SCAN relaxed it for up to about eight steps at one k-point, with the channel's inner planes held, and lined up the two sides by the potentials at their atoms. The insulator's edges are medians over 4 cells of the glass alone, which PET-MAD quenched and r²SCAN relaxed. They are from PBE0 with 1/ε∞ of exact exchange, in one snapshot of PET-MAD's zero-point and 300 K vibrations. The channel's edges are HSE06's at r²SCAN's lattice, with the valence edge raised as spin–orbit coupling raises r²SCAN's. The code is our DFT code, but for the channel's lattice and spin–orbit shift and the glass's ε∞, which are VASP's.", "check_against_measurements": {"summary": "This method failed its check, against internal photoemission from one group on 12 channels and photoemission from seven groups on silicon. Between channels, a change in the insulator's conduction edge over the channel's valence edge was 0.68 eV off (root mean square), where 0.5 was allowed and predicting no change gives 0.70. A change of insulator was 0.69 eV off for electrons, against 0.64, and 0.87 for holes, against 0.92. Without silica, both were about twice as far off as predicting no change. Against internal photoemission, the conduction edges of insulators other than silica lay 0.5 eV too low on silicon, on average, and 0.5 eV too high on germanium. Barriers for holes were 0.7 eV too high on average, and Al₂O₃'s and HfO₂'s on silicon 0.9 to 2.3 eV too high. Nine of the alloy channels weren't compared, SiGe among them. The channel's gap, which the barrier for electrons subtracts, is unchecked, as are the density, the permittivity and the bonds.", "properties": {}}, "caveats": ["The potential feels no long-range field, and it sets where the ions near the interface end up, and so the interface's dipole. Melting eight pairs again in r²SCAN moved their mean barriers by up to 0.7 eV, and the standard errors leave that out.", "A stack has a gap if r²SCAN gives it over 0.3 eV at its one k-point. The others are averaged in, and the mean is unsound if they are the majority.", "By our own rule, a cell is partly crystallised if its cations' strongest Bragg peak is over half a perfect crystal's. Glassy ones have 0.15 to 0.4 of it, and some lie between.", "The hybrid's gaps of these glasses can miss those of real films by about 2 eV either way. Silica's is 9.9 eV against a measured 8.9 (Afanas'ev and Stesmans, 2000)."], "this_stack": {"electron_barrier_ev": 2.497, "hole_barrier_ev": 1.642, "r2scan_gap_at_one_k_point_ev": 0.858}, "mean_of_all_stacks": {"electron_barrier_ev": null, "hole_barrier_ev": null, "percent_with_a_gap": 40.0}, "partly_crystallised": false, "strongest_bragg_peak_of_the_cations": 0.146, "mean_atom_of_the_channel_faces": {"bonds_to_insulator_anions": 1.625, "bonds_to_insulator_cations": 0.062, "bonds_along_the_face": 0.0, "share_with_under_four_bonds": 0.562}, "largest_force_left_ev_angstrom": 0.101, "quench_ps": 13.8, "structure_from_learned_potential": {"lattice_angstrom": [[12.272, 0.0, 0.0], [0.0, 12.272, 0.0], [0.0, 0.0, 33.519]], "sites_fractional": [["Ga", 0.0741, 0.0549, 0.4576], ["Ga", 0.2072, 0.2659, 0.4492], ["Ga", 0.0262, 0.5354, 0.444], ["Ga", 0.2183, 0.7115, 0.4402], ["Ga", 0.4897, 0.9871, 0.4523], ["Ga", 0.8183, 0.2789, 0.4622], ["Ga", 0.5493, 0.4983, 0.477], ["Ga", 0.7032, 0.7074, 0.462], ["Sb", 0.1212, 0.3923, 0.3989], ["Sb", 0.3629, 0.1242, 0.412], ["Sb", 0.1236, 0.8829, 0.4101], ["Sb", 0.3948, 0.6096, 0.4177], ["Sb", 0.6409, 0.3681, 0.4221], ["Sb", 0.8823, 0.1135, 0.416], ["Sb", 0.6265, 0.8666, 0.4131], ["Sb", 0.8591, 0.6313, 0.4133], ["Ga", 0.9912, 0.2423, 0.3654], ["Ga", 0.2518, 0.9984, 0.3636], ["Ga", 0.9953, 0.7529, 0.3668], ["Ga", 0.2668, 0.5145, 0.3637], ["Ga", 0.5008, 0.2473, 0.3693], ["Ga", 0.7513, 0.0015, 0.3673], ["Ga", 0.4955, 0.7447, 0.367], ["Ga", 0.7451, 0.495, 0.3675], ["Sb", 0.125, 0.125, 0.3204], ["Sb", 0.375, 0.375, 0.3204], ["Sb", 0.125, 0.625, 0.3204], ["Sb", 0.375, 0.875, 0.3204], ["Sb", 0.625, 0.125, 0.3204], ["Sb", 0.875, 0.375, 0.3204], ["Sb", 0.625, 0.625, 0.3204], ["Sb", 0.875, 0.875, 0.3204], ["Ga", 0.0, 0.0, 0.2746], ["Ga", 0.25, 0.25, 0.2746], ["Ga", 0.0, 0.5, 0.2746], ["Ga", 0.25, 0.75, 0.2746], ["Ga", 0.5, 0.0, 0.2746], ["Ga", 0.75, 0.25, 0.2746], ["Ga", 0.5, 0.5, 0.2746], ["Ga", 0.75, 0.75, 0.2746], ["Sb", 0.125, 0.375, 0.2288], ["Sb", 0.375, 0.125, 0.2288], ["Sb", 0.125, 0.875, 0.2288], ["Sb", 0.375, 0.625, 0.2288], ["Sb", 0.625, 0.375, 0.2288], ["Sb", 0.875, 0.125, 0.2288], ["Sb", 0.625, 0.875, 0.2288], ["Sb", 0.875, 0.625, 0.2288], ["Ga", 0.0, 0.25, 0.1831], ["Ga", 0.25, 0.0, 0.1831], ["Ga", 0.0, 0.75, 0.1831], ["Ga", 0.25, 0.5, 0.1831], ["Ga", 0.5, 0.25, 0.1831], ["Ga", 0.75, 0.0, 0.1831], ["Ga", 0.5, 0.75, 0.1831], ["Ga", 0.75, 0.5, 0.1831], ["Sb", 0.125, 0.125, 0.1373], ["Sb", 0.375, 0.375, 0.1373], ["Sb", 0.125, 0.625, 0.1373], ["Sb", 0.375, 0.875, 0.1373], ["Sb", 0.625, 0.125, 0.1373], ["Sb", 0.875, 0.375, 0.1373], ["Sb", 0.625, 0.625, 0.1373], ["Sb", 0.875, 0.875, 0.1373], ["Ga", 0.9995, 0.001, 0.0936], ["Ga", 0.2464, 0.2547, 0.0949], ["Ga", 0.99, 0.5119, 0.0905], ["Ga", 0.2561, 0.7418, 0.0913], ["Ga", 0.508, 0.9938, 0.0918], ["Ga", 0.7484, 0.253, 0.0908], ["Ga", 0.5018, 0.5026, 0.0875], ["Ga", 0.7458, 0.7469, 0.0844], ["Sb", 0.1417, 0.3933, 0.0492], ["Sb", 0.3737, 0.1324, 0.0525], ["Sb", 0.1272, 0.8754, 0.0531], ["Sb", 0.3718, 0.6299, 0.0368], ["Sb", 0.5973, 0.3389, 0.0461], ["Sb", 0.8964, 0.129, 0.0413], ["Sb", 0.6275, 0.8936, 0.0387], ["Sb", 0.8718, 0.6111, 0.0364], ["Ga", 0.0517, 0.2443, 0.0068], ["Ga", 0.2458, 0.0087, 0.0073], ["Ga", 0.0163, 0.7673, 0.0008], ["Ga", 0.2796, 0.4663, 0.9909], ["Ga", 0.4109, 0.2463, 0.9869], ["Ga", 0.8644, 0.9964, 0.9814], ["Ga", 0.4423, 0.8204, 0.0023], ["Ga", 0.698, 0.4309, 0.9887], ["N", 0.9978, 0.7879, 0.7494], ["N", 0.1506, 0.335, 0.7526], ["Si", 0.8952, 0.097, 0.8113], ["N", 0.2334, 0.6324, 0.8906], ["Si", 0.9512, 0.8529, 0.7924], ["Si", 0.16, 0.3436, 0.7024], ["N", 0.0845, 0.3493, 0.8794], ["N", 0.8046, 0.1911, 0.7909], ["N", 0.1946, 0.8358, 0.8944], ["N", 0.9012, 0.3143, 0.5076], ["N", 0.6112, 0.3707, 0.5977], ["N", 0.6814, 0.3521, 0.8527], ["N", 0.0334, 0.3701, 0.6841], ["Si", 0.2072, 0.2963, 0.8657], ["N", 0.5533, 0.1362, 0.5919], ["Si", 0.2942, 0.7458, 0.8702], ["N", 0.6974, 0.1398, 0.6414], ["N", 0.6565, 0.7963, 0.5479], ["Si", 0.416, 0.9228, 0.778], ["N", 0.3089, 0.3918, 0.8739], ["N", 0.0794, 0.7854, 0.6082], ["N", 0.342, 0.1034, 0.5472], ["Si", 0.992, 0.771, 0.566], ["Si", 0.6458, 0.2834, 0.8963], ["N", 0.4857, 0.3863, 0.8172], ["N", 0.8687, 0.8128, 0.5725], ["N", 0.6208, 0.928, 0.8806], ["Si", 0.8075, 0.1304, 0.8974], ["Si", 0.1604, 0.9227, 0.5302], ["N", 0.6698, 0.1493, 0.8811], ["Si", 0.1627, 0.8849, 0.846], ["N", 0.4711, 0.4344, 0.5198], ["N", 0.5077, 0.7395, 0.6213], ["N", 0.8908, 0.2474, 0.8934], ["N", 0.6845, 0.8377, 0.9462], ["Si", 0.4298, 0.3257, 0.8619], ["Si", 0.4412, 0.5079, 0.797], ["N", 0.1117, 0.2501, 0.955], ["Si", 0.2823, 0.7712, 0.7759], ["N", 0.5808, 0.5646, 0.58], ["N", 0.9586, 0.5971, 0.6252], ["Si", 0.9291, 0.7731, 0.8627], ["Si", 0.2322, 0.1594, 0.5221], ["N", 0.5405, 0.025, 0.9575], ["Si", 0.4376, 0.184, 0.7909], ["Si", 0.7414, 0.7415, 0.7169], ["N", 0.4129, 0.3937, 0.9738], ["Si", 0.3363, 0.7505, 0.54], ["Si", 0.649, 0.0311, 0.6115], ["Si", 0.6973, 0.4873, 0.5974], ["Si", 0.9277, 0.2865, 0.698], ["N", 0.5254, 0.9418, 0.7436], ["Si", 0.4146, 0.1645, 0.5874], ["N", 0.3735, 0.0698, 0.7745], ["Si", 0.4555, 0.968, 0.7024], ["Si", 0.2234, 0.5394, 0.7397], ["N", 0.8743, 0.5139, 0.6992], ["N", 0.1562, 0.0152, 0.9535], ["N", 0.6529, 0.489, 0.7141], ["Si", 0.7555, 0.4448, 0.6857], ["N", 0.1155, 0.6316, 0.4696], ["Si", 0.5591, 0.5889, 0.7058], ["N", 0.8649, 0.7599, 0.817], ["N", 0.2234, 0.6805, 0.7441], ["Si", 0.0151, 0.226, 0.5129], ["N", 0.7458, 0.5274, 0.6424], ["Si", 0.1131, 0.6691, 0.5191], ["Si", 0.7014, 0.5825, 0.9211], ["N", 0.8427, 0.7324, 0.6813], ["N", 0.4623, 0.614, 0.8313], ["N", 0.4656, 0.9363, 0.823], ["Si", 0.2422, 0.0233, 0.7843], ["Si", 0.6901, 0.0331, 0.8506], ["N", 0.0783, 0.8091, 0.5248], ["N", 0.238, 0.7763, 0.8252], ["Si", 0.8634, 0.3466, 0.5576], ["N", 0.741, 0.0125, 0.5711], ["N", 0.9212, 0.1535, 0.6857], ["N", 0.2141, 0.3618, 0.6179], ["Si", 0.7741, 0.4563, 0.8439], ["N", 0.4266, 0.7747, 0.8837], ["Si", 0.2886, 0.5074, 0.9037], ["N", 0.5784, 0.2077, 0.7845], ["Si", 0.3902, 0.3248, 0.5221], ["Si", 0.1149, 0.2237, 0.7852], ["N", 0.4701, 0.5566, 0.671], ["Si", 0.6381, 0.8974, 0.7725], ["Si", 0.7737, 0.168, 0.6826], ["N", 0.0661, 0.2074, 0.4646], ["N", 0.9987, 0.6682, 0.8938], ["N", 0.7131, 0.3884, 0.7775], ["Si", 0.1499, 0.9028, 0.6189], ["N", 0.3459, 0.0513, 0.6983], ["N", 0.2233, 0.2275, 0.6877], ["Si", 0.2028, 0.8845, 0.9455], ["Si", 0.0765, 0.6703, 0.6371], ["N", 0.2717, 0.9035, 0.762], ["N", 0.2853, 0.9069, 0.6328], ["Si", 0.5349, 0.858, 0.5387], ["Si", 0.1275, 0.7062, 0.9129], ["N", 0.1694, 0.1169, 0.7578], ["Si", 0.9131, 0.5702, 0.9179], ["N", 0.3782, 0.52, 0.6017], ["N", 0.0637, 0.7238, 0.6839], ["N", 0.1868, 0.5877, 0.6243], ["N", 0.2917, 0.8759, 0.5232], ["Si", 0.2217, 0.2292, 0.6371], ["N", 0.786, 0.2376, 0.5772], ["Si", 0.7522, 0.692, 0.8014], ["Si", 0.4103, 0.0219, 0.9452], ["Si", 0.8334, 0.9797, 0.7323], ["Si", 0.4718, 0.9092, 0.8694], ["N", 0.0262, 0.8601, 0.8379], ["N", 0.7573, 0.6466, 0.7533], ["N", 0.3114, 0.4835, 0.7761], ["N", 0.5144, 0.3306, 0.9036], ["N", 0.0084, 0.6274, 0.5499], ["N", 0.9598, 0.4407, 0.9371], ["Si", 0.9817, 0.0419, 0.6633], ["Si", 0.2732, 0.3472, 0.7777], ["Si", 0.3857, 0.9764, 0.5376], ["N", 0.3895, 0.002, 0.8946], ["N", 0.4063, 0.1933, 0.8423], ["N", 0.7468, 0.8693, 0.7394], ["N", 0.1029, 0.197, 0.6116], ["N", 0.4846, 0.9053, 0.6609], ["N", 0.2398, 0.4631, 0.6936], ["Si", 0.2749, 0.6209, 0.587], ["N", 0.835, 0.049, 0.8556], ["N", 0.7793, 0.0476, 0.9382], ["Si", 0.5901, 0.6677, 0.5413], ["Si", 0.2921, 0.1563, 0.7294], ["N", 0.3222, 0.1391, 0.6252], ["N", 0.4698, 0.733, 0.5261], ["N", 0.9059, 0.8521, 0.9751], ["Si", 0.9823, 0.4592, 0.723], ["Si", 0.4893, 0.6464, 0.881], ["N", 0.1972, 0.4672, 0.9407], ["N", 0.6185, 0.7217, 0.6939], ["Si", 0.8475, 0.1037, 0.5771], ["N", 0.992, 0.3926, 0.5775], ["N", 0.1694, 0.042, 0.5013], ["Si", 0.6863, 0.5251, 0.7642], ["Si", 0.9729, 0.2943, 0.8538], ["N", 0.8241, 0.8072, 0.8932], ["N", 0.2113, 0.2787, 0.8165], ["N", 0.627, 0.6732, 0.8915], ["N", 0.3249, 0.7462, 0.5902], ["Si", 0.4891, 0.4277, 0.5749], ["Si", 0.8472, 0.3617, 0.92], ["N", 0.8041, 0.4979, 0.8933], ["N", 0.1319, 0.7645, 0.9592], ["N", 0.4592, 0.9193, 0.5763], ["Si", 0.6831, 0.8051, 0.8952], ["N", 0.6157, 0.5099, 0.9498], ["N", 0.9264, 0.3439, 0.7461], ["Si", 0.6541, 0.9771, 0.939], ["Si", 0.7517, 0.8687, 0.5799], ["N", 0.9104, 0.9861, 0.7779], ["N", 0.0763, 0.5479, 0.7416], ["Si", 0.8176, 0.7874, 0.9459], ["N", 0.2445, 0.6387, 0.536], ["Si", 0.8389, 0.3259, 0.7843], ["N", 0.7223, 0.5644, 0.8182], ["Si", 0.5147, 0.6982, 0.7934], ["Si", 0.258, 0.4778, 0.6425], ["Si", 0.1079, 0.3174, 0.5856], ["N", 0.9639, 0.1262, 0.5457], ["N", 0.8112, 0.4769, 0.5668], ["N", 0.1301, 0.979, 0.5757], ["Si", 0.4044, 0.843, 0.6167], ["N", 0.7286, 0.3166, 0.9386], ["N", 0.3344, 0.1368, 0.9585], ["Si", 0.9545, 0.8056, 0.6984], ["N", 0.3645, 0.2614, 0.7551], ["N", 0.0065, 0.1908, 0.818], ["N", 0.9344, 0.0514, 0.6144], ["N", 0.1367, 0.2601, 0.5383], ["Si", 0.6576, 0.2353, 0.6028], ["N", 0.4962, 0.9603, 0.5053], ["N", 0.8927, 0.3875, 0.8271], ["N", 0.2216, 0.0099, 0.8349], ["Si", 0.6152, 0.3301, 0.8076], ["N", 0.7386, 0.089, 0.7243], ["N", 0.6406, 0.6091, 0.4973], ["N", 0.9214, 0.9416, 0.6931], ["N", 0.3092, 0.2562, 0.4919], ["Si", 0.2005, 0.1452, 0.9392], ["N", 0.4186, 0.7713, 0.7719], ["N", 0.5353, 0.5777, 0.7627], ["Si", 0.2703, 0.0303, 0.6554], ["Si", 0.8585, 0.6027, 0.6604], ["Si", 0.0863, 0.6871, 0.7333], ["Si", 0.4952, 0.4441, 0.9366], ["Si", 0.5869, 0.8099, 0.6542], ["Si", 0.4828, 0.6049, 0.6256], ["Si", 0.0467, 0.087, 0.5869], ["N", 0.8137, 0.6432, 0.9447], ["Si", 0.9469, 0.5293, 0.5799], ["N", 0.4262, 0.5465, 0.9109], ["N", 0.2273, 0.1733, 0.8899], ["Si", 0.0909, 0.3778, 0.9307], ["N", 0.4103, 0.3002, 0.5707], ["N", 0.3376, 0.9049, 0.9688], ["N", 0.7902, 0.3092, 0.6824], ["N", 0.675, 0.8932, 0.6257], ["N", 0.6755, 0.0107, 0.7999], ["Si", 0.69, 0.1291, 0.772], ["N", 0.6313, 0.7747, 0.8002], ["N", 0.1218, 0.0061, 0.6556], ["Si", 0.3179, 0.0911, 0.8641]]}, "structure_after_r2scan": {"lattice_angstrom": [[12.272, 0.0, 0.0], [0.0, 12.272, 0.0], [0.0, 0.0, 33.519]], "sites_fractional": [["Ga", 0.0612, 0.0487, 0.4569], ["Ga", 0.1968, 0.257, 0.4483], ["Ga", 0.0177, 0.5327, 0.4432], ["Ga", 0.2143, 0.7069, 0.4425], ["Ga", 0.48, 0.9866, 0.4523], ["Ga", 0.8069, 0.2756, 0.4614], ["Ga", 0.5337, 0.4964, 0.4767], ["Ga", 0.6928, 0.704, 0.4638], ["Sb", 0.1162, 0.3904, 0.3992], ["Sb", 0.3559, 0.1252, 0.4115], ["Sb", 0.1238, 0.8796, 0.4106], ["Sb", 0.3898, 0.6085, 0.4181], ["Sb", 0.6331, 0.3686, 0.4222], ["Sb", 0.8771, 0.1127, 0.4156], ["Sb", 0.6223, 0.867, 0.4148], ["Sb", 0.8502, 0.6307, 0.4144], ["Ga", 0.9888, 0.2407, 0.3652], ["Ga", 0.2495, 0.9957, 0.3633], ["Ga", 0.9927, 0.751, 0.3675], ["Ga", 0.2632, 0.5112, 0.364], ["Ga", 0.4992, 0.2463, 0.3693], ["Ga", 0.7484, 0.9992, 0.3671], ["Ga", 0.4945, 0.744, 0.3674], ["Ga", 0.7421, 0.4931, 0.3674], ["Sb", 0.125, 0.125, 0.3204], ["Sb", 0.375, 0.375, 0.3204], ["Sb", 0.125, 0.625, 0.3204], ["Sb", 0.375, 0.875, 0.3204], ["Sb", 0.625, 0.125, 0.3204], ["Sb", 0.875, 0.375, 0.3204], ["Sb", 0.625, 0.625, 0.3204], ["Sb", 0.875, 0.875, 0.3204], ["Ga", 0.0, 0.0, 0.2746], ["Ga", 0.25, 0.25, 0.2746], ["Ga", 0.0, 0.5, 0.2746], ["Ga", 0.25, 0.75, 0.2746], ["Ga", 0.5, 0.0, 0.2746], ["Ga", 0.75, 0.25, 0.2746], ["Ga", 0.5, 0.5, 0.2746], ["Ga", 0.75, 0.75, 0.2746], ["Sb", 0.125, 0.375, 0.2288], ["Sb", 0.375, 0.125, 0.2288], ["Sb", 0.125, 0.875, 0.2288], ["Sb", 0.375, 0.625, 0.2288], ["Sb", 0.625, 0.375, 0.2288], ["Sb", 0.875, 0.125, 0.2288], ["Sb", 0.625, 0.875, 0.2288], ["Sb", 0.875, 0.625, 0.2288], ["Ga", 0.0, 0.25, 0.1831], ["Ga", 0.25, 0.0, 0.1831], ["Ga", 0.0, 0.75, 0.1831], ["Ga", 0.25, 0.5, 0.1831], ["Ga", 0.5, 0.25, 0.1831], ["Ga", 0.75, 0.0, 0.1831], ["Ga", 0.5, 0.75, 0.1831], ["Ga", 0.75, 0.5, 0.1831], ["Sb", 0.125, 0.125, 0.1373], ["Sb", 0.375, 0.375, 0.1373], ["Sb", 0.125, 0.625, 0.1373], ["Sb", 0.375, 0.875, 0.1373], ["Sb", 0.625, 0.125, 0.1373], ["Sb", 0.875, 0.375, 0.1373], ["Sb", 0.625, 0.625, 0.1373], ["Sb", 0.875, 0.875, 0.1373], ["Ga", 0.9989, 0.0013, 0.0941], ["Ga", 0.2485, 0.2525, 0.0944], ["Ga", 0.9922, 0.5119, 0.0913], ["Ga", 0.2578, 0.74, 0.0895], ["Ga", 0.5091, 0.9951, 0.0917], ["Ga", 0.7524, 0.2491, 0.0904], ["Ga", 0.4954, 0.5095, 0.0859], ["Ga", 0.7556, 0.7423, 0.0863], ["Sb", 0.1378, 0.3907, 0.0499], ["Sb", 0.3684, 0.1235, 0.0503], ["Sb", 0.1168, 0.868, 0.0533], ["Sb", 0.3759, 0.6369, 0.0327], ["Sb", 0.591, 0.336, 0.0507], ["Sb", 0.8869, 0.1227, 0.0422], ["Sb", 0.6397, 0.8908, 0.0422], ["Sb", 0.8687, 0.6052, 0.0384], ["Ga", 0.0398, 0.2428, 0.0089], ["Ga", 0.2301, 0.9984, 0.0082], ["Ga", 0.9963, 0.7611, 0.0024], ["Ga", 0.2658, 0.4702, 0.9918], ["Ga", 0.3853, 0.2413, 0.9857], ["Ga", 0.8172, 0.9799, 0.9892], ["Ga", 0.4663, 0.85, 0.9916], ["Ga", 0.6573, 0.3855, 0.9823], ["N", 0.9791, 0.7806, 0.7499], ["N", 0.1322, 0.3277, 0.7518], ["Si", 0.875, 0.0889, 0.812], ["N", 0.2121, 0.6269, 0.8913], ["Si", 0.9314, 0.8451, 0.7927], ["Si", 0.1417, 0.3389, 0.7013], ["N", 0.0628, 0.3406, 0.8808], ["N", 0.7843, 0.1834, 0.7917], ["N", 0.1735, 0.8299, 0.8948], ["N", 0.8864, 0.3082, 0.5077], ["N", 0.5954, 0.3649, 0.5978], ["N", 0.66, 0.3427, 0.8529], ["N", 0.0142, 0.3639, 0.6842], ["Si", 0.1851, 0.2895, 0.8657], ["N", 0.5369, 0.1304, 0.5921], ["Si", 0.2733, 0.7398, 0.8707], ["N", 0.6798, 0.1336, 0.6414], ["N", 0.6395, 0.791, 0.5483], ["Si", 0.3969, 0.9157, 0.7782], ["N", 0.287, 0.3847, 0.8746], ["N", 0.061, 0.7803, 0.6087], ["N", 0.3247, 0.0972, 0.5477], ["Si", 0.975, 0.7658, 0.566], ["Si", 0.6222, 0.2729, 0.8951], ["N", 0.4654, 0.3797, 0.8173], ["N", 0.8514, 0.8042, 0.5736], ["N", 0.6017, 0.9193, 0.8822], ["Si", 0.7853, 0.1196, 0.8992], ["Si", 0.1435, 0.918, 0.5301], ["N", 0.6462, 0.1375, 0.8826], ["Si", 0.1423, 0.878, 0.8459], ["N", 0.4574, 0.4285, 0.5197], ["N", 0.4874, 0.7334, 0.6226], ["N", 0.8697, 0.2372, 0.8942], ["N", 0.6623, 0.824, 0.9468], ["Si", 0.407, 0.3189, 0.8613], ["Si", 0.4218, 0.5011, 0.7967], ["N", 0.0947, 0.2452, 0.9566], ["Si", 0.2634, 0.764, 0.776], ["N", 0.5635, 0.5592, 0.5802], ["N", 0.9414, 0.5908, 0.6254], ["Si", 0.9086, 0.7648, 0.8631], ["Si", 0.2164, 0.1548, 0.5219], ["N", 0.5097, 0.9837, 0.9591], ["Si", 0.4175, 0.1755, 0.7906], ["Si", 0.7227, 0.7351, 0.7168], ["N", 0.3934, 0.3881, 0.9742], ["Si", 0.319, 0.7447, 0.5394], ["Si", 0.6324, 0.025, 0.6113], ["Si", 0.6807, 0.4816, 0.5971], ["Si", 0.9093, 0.2798, 0.6977], ["N", 0.5061, 0.9339, 0.7436], ["Si", 0.3984, 0.1586, 0.5872], ["N", 0.355, 0.0594, 0.7763], ["Si", 0.4385, 0.9636, 0.7021], ["Si", 0.2046, 0.5322, 0.7392], ["N", 0.8551, 0.5079, 0.6995], ["N", 0.1345, 0.0098, 0.9549], ["N", 0.6346, 0.4816, 0.7145], ["Si", 0.7369, 0.4384, 0.6855], ["N", 0.1041, 0.6305, 0.4692], ["Si", 0.5417, 0.5819, 0.705], ["N", 0.8449, 0.7527, 0.8176], ["N", 0.2039, 0.6727, 0.745], ["Si", 0.001, 0.2208, 0.5123], ["N", 0.7279, 0.5217, 0.6425], ["Si", 0.0963, 0.6649, 0.5185], ["Si", 0.6798, 0.5699, 0.922], ["N", 0.8249, 0.7257, 0.6817], ["N", 0.4426, 0.6066, 0.8313], ["N", 0.4549, 0.9248, 0.8224], ["Si", 0.2226, 0.0163, 0.7838], ["Si", 0.6702, 0.0248, 0.8505], ["N", 0.0611, 0.8044, 0.5252], ["N", 0.2192, 0.7704, 0.8256], ["Si", 0.848, 0.3409, 0.5574], ["N", 0.7257, 0.0067, 0.5711], ["N", 0.9029, 0.1469, 0.6858], ["N", 0.1971, 0.3566, 0.6184], ["Si", 0.7535, 0.4463, 0.8433], ["N", 0.406, 0.7677, 0.885], ["Si", 0.2661, 0.5014, 0.9036], ["N", 0.5586, 0.1996, 0.7849], ["Si", 0.3754, 0.3193, 0.5218], ["Si", 0.0943, 0.2178, 0.7847], ["N", 0.4532, 0.5473, 0.6704], ["Si", 0.6178, 0.8893, 0.7729], ["Si", 0.7558, 0.1612, 0.6824], ["N", 0.054, 0.2029, 0.4644], ["N", 0.9763, 0.6595, 0.895], ["N", 0.6944, 0.3823, 0.7788], ["Si", 0.1329, 0.8968, 0.6189], ["N", 0.3273, 0.0457, 0.6989], ["N", 0.2052, 0.2222, 0.6872], ["Si", 0.1796, 0.8784, 0.9462], ["Si", 0.0589, 0.6647, 0.637], ["N", 0.252, 0.8958, 0.7625], ["N", 0.268, 0.8992, 0.6339], ["Si", 0.5182, 0.8524, 0.5383], ["Si", 0.1055, 0.6997, 0.9132], ["N", 0.1504, 0.111, 0.7578], ["Si", 0.8917, 0.5605, 0.9188], ["N", 0.3601, 0.5146, 0.602], ["N", 0.0456, 0.7171, 0.6842], ["N", 0.1707, 0.5836, 0.6249], ["N", 0.2746, 0.8703, 0.5227], ["Si", 0.2056, 0.2234, 0.6363], ["N", 0.7707, 0.2321, 0.5775], ["Si", 0.7332, 0.6843, 0.8012], ["Si", 0.3806, 0.0116, 0.9435], ["Si", 0.8147, 0.9719, 0.7326], ["Si", 0.4514, 0.9004, 0.8689], ["N", 0.0058, 0.8518, 0.8386], ["N", 0.7385, 0.6396, 0.7534], ["N", 0.2925, 0.4765, 0.7761], ["N", 0.4913, 0.3211, 0.9033], ["N", 0.9926, 0.6224, 0.5499], ["N", 0.9385, 0.4314, 0.9385], ["Si", 0.9637, 0.0351, 0.6631], ["Si", 0.2533, 0.3407, 0.7773], ["Si", 0.3686, 0.9709, 0.537], ["N", 0.3697, 0.9964, 0.893], ["N", 0.3835, 0.1875, 0.8419], ["N", 0.7281, 0.8618, 0.7403], ["N", 0.0874, 0.1916, 0.6109], ["N", 0.4687, 0.9025, 0.6606], ["N", 0.2228, 0.4573, 0.6934], ["Si", 0.2573, 0.6167, 0.587], ["N", 0.814, 0.0414, 0.8567], ["N", 0.7511, 0.0381, 0.9409], ["Si", 0.5739, 0.6625, 0.5408], ["Si", 0.2695, 0.1519, 0.728], ["N", 0.307, 0.1333, 0.6256], ["N", 0.4534, 0.7273, 0.5263], ["N", 0.8779, 0.841, 0.9792], ["Si", 0.9633, 0.4527, 0.7228], ["Si", 0.4678, 0.6387, 0.8808], ["N", 0.1775, 0.4625, 0.9418], ["N", 0.5998, 0.7153, 0.6939], ["Si", 0.8321, 0.0983, 0.5765], ["N", 0.9761, 0.3878, 0.5777], ["N", 0.1526, 0.0375, 0.5019], ["Si", 0.667, 0.5187, 0.7641], ["Si", 0.9527, 0.2845, 0.8544], ["N", 0.8044, 0.7974, 0.8945], ["N", 0.1879, 0.2761, 0.8164], ["N", 0.6056, 0.6618, 0.8926], ["N", 0.3078, 0.7415, 0.5898], ["Si", 0.4742, 0.4216, 0.5744], ["Si", 0.8272, 0.353, 0.9196], ["N", 0.7834, 0.4854, 0.894], ["N", 0.1075, 0.7593, 0.9596], ["N", 0.4417, 0.9135, 0.5759], ["Si", 0.6637, 0.7922, 0.8954], ["N", 0.5932, 0.4944, 0.9494], ["N", 0.9083, 0.3366, 0.7463], ["Si", 0.6315, 0.9618, 0.9365], ["Si", 0.7349, 0.8632, 0.5797], ["N", 0.8904, 0.9783, 0.7788], ["N", 0.0577, 0.5407, 0.7416], ["Si", 0.7967, 0.7755, 0.9474], ["N", 0.2268, 0.6331, 0.5361], ["Si", 0.8202, 0.3176, 0.7842], ["N", 0.7045, 0.557, 0.8187], ["Si", 0.496, 0.6908, 0.7933], ["Si", 0.2435, 0.4731, 0.6421], ["Si", 0.0923, 0.3122, 0.5851], ["N", 0.9486, 0.1217, 0.5457], ["N", 0.7955, 0.4711, 0.5672], ["N", 0.1141, 0.9728, 0.5759], ["Si", 0.3869, 0.8373, 0.6164], ["N", 0.7077, 0.3016, 0.9376], ["N", 0.3146, 0.1308, 0.9572], ["Si", 0.9366, 0.799, 0.6985], ["N", 0.3436, 0.2521, 0.7555], ["N", 0.9872, 0.1823, 0.8187], ["N", 0.9182, 0.0465, 0.6142], ["N", 0.1212, 0.256, 0.5381], ["Si", 0.6416, 0.2293, 0.6023], ["N", 0.4801, 0.9549, 0.505], ["N", 0.8725, 0.3773, 0.8279], ["N", 0.2005, 0.0031, 0.8347], ["Si", 0.5944, 0.3223, 0.8074], ["N", 0.7208, 0.0819, 0.7245], ["N", 0.6279, 0.6038, 0.498], ["N", 0.9044, 0.9356, 0.6938], ["N", 0.2939, 0.25, 0.4925], ["Si", 0.178, 0.1383, 0.939], ["N", 0.3995, 0.7642, 0.7724], ["N", 0.5165, 0.5702, 0.7628], ["Si", 0.2535, 0.0237, 0.6553], ["Si", 0.8409, 0.5965, 0.6604], ["Si", 0.0675, 0.6801, 0.7334], ["Si", 0.4708, 0.4361, 0.9352], ["Si", 0.5692, 0.805, 0.654], ["Si", 0.4662, 0.598, 0.6251], ["Si", 0.0312, 0.0813, 0.5865], ["N", 0.7916, 0.6311, 0.9457], ["Si", 0.9306, 0.524, 0.5797], ["N", 0.4037, 0.5401, 0.9107], ["N", 0.2047, 0.1661, 0.8897], ["Si", 0.0717, 0.3717, 0.9318], ["N", 0.3953, 0.2948, 0.5706], ["N", 0.3129, 0.8999, 0.9686], ["N", 0.7717, 0.3024, 0.6833], ["N", 0.6587, 0.8875, 0.6256], ["N", 0.6573, 0.0032, 0.8001], ["Si", 0.671, 0.1213, 0.7717], ["N", 0.6128, 0.7664, 0.801], ["N", 0.1045, 0.9996, 0.656], ["Si", 0.2949, 0.0855, 0.863]]}, "definitions": "The barrier for holes is the channel's valence edge less the insulator's, and that for electrons is the insulator's conduction edge less the channel's. By our own rule, the glass's valence edge passes over one filled level for every 20 anions, which in oxides usually puts it 0.2 to 0.7 eV under the highest, and with nitrogen can put it further. Its conduction edge passes over up to as many empty levels that are spread over fewer than ten atoms.", "notes_on_the_results": {"why_null": "Most of this design's stacks have no gap, so charge can cross their interfaces and pin the line-up. The mean barriers are left null, as are those of each stack with no gap."}, "run_times": ["r²SCAN and HSE06 on the channel's crystal in our DFT code (8 atoms): 64 s on 16 vCPUs (AMD EPYC).", "melt, quench and vibrations of the glass with PET-MAD, 6 runs (133 atoms): 1,193 to 2,616 s each on 4 vCPUs (AMD EPYC, Intel Xeon).", "r²SCAN relaxation of the glass in our DFT code, 4 runs (133 atoms): 79 to 290 s each on 16 vCPUs (AMD EPYC, Intel Xeon).", "levels of the glass in our DFT code, once with HSE06 and twice with dielectric-dependent PBE0, 4 runs (133 atoms): 159 to 554 s each on 16 vCPUs (AMD EPYC).", "r²SCAN relaxation of the glass in our DFT code, with no result, 2 runs: 426 to 489 s each on 16 vCPUs (AMD EPYC, Intel Xeon).", "melt and quench of the insulator on the channel with PET-MAD, 10 runs (299 atoms): 1,429 to 2,260 s each on 16 vCPUs (AMD EPYC).", "r²SCAN relaxation of the stack in our DFT code, 10 runs (299 atoms): 263 to 750 s each on 16 vCPUs (AMD EPYC, Intel Xeon)."]}